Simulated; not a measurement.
{"formula": "Rh5Ir6Zn", "space_group": "Immm", "property": "relaxed structure and formation energy", "method": {"name": "r²SCAN", "program": "our DFT code", "known_error": "On alloys and other crystals with few anions or none in our tests, it missed measured formation enthalpies by 0.05 eV per atom and volumes by 1.5% on average. Its competing phases and elements may have used any of our builds. Put on one zero, their energies agreed within 0.13 meV per atom in nine of ten, but about one magnetic run in fifty ended in another state."}, "notes": ["A learned potential took the relaxation's first steps, and DFT finished it. No distortion of lower symmetry was looked for, except any that an order of spins or orbitals brings, so the crystal may be unstable against one.", "The values with spin–orbit coupling rest on a further run, with no atom moved. All the others leave it out. In our tests on six compounds, our DFT code and VASP differed by 0.01 eV per atom on average in the coupling's effect on the formation energy.", "The hull is built from a list of measured and predicted phases of these elements, in the same method. Most of those were relaxed by a learned potential and then loosely by DFT, which in a few left the potential's cell as it was.", "In our tests the cohesive energies of 22 transition metals missed by 0.4 eV per atom on average, and a compound carries its elements' errors in proportion.", "The states at the Fermi level are averaged over about 0.1 eV.", "A label such as Rh1 counts that element's sites, in the structure's order.", "The formation energy is relative to fcc Rh, fcc Ir and hcp Zn.", "Our list of phases has no other structure of this formula, so none was compared."], "values": {"formation_energy_eV_per_atom": -0.028, "energy_above_hull_meV_per_atom": 67, "cohesive_energy_eV_per_atom": 5.98, "band_gap_eV": 0.0, "states_at_fermi_level_per_eV_per_atom": 1.06, "unenhanced_sommerfeld_coefficient_mJ_per_K2_per_mol_of_atoms": 2.5, "density_g_per_cm3": 17.2, "volume_Å3_per_atom": 13.94, "magnetic_order": "none", "formation_energy_with_spin_orbit_eV_per_atom": -0.04, "band_gap_with_spin_orbit_eV": 0.0, "states_at_fermi_level_with_spin_orbit_per_eV_per_atom": 1.09, "dimensions_of_bonding": 3, "is_polar": false, "nearest_neighbours_Å": {"Rh–Ir": 2.68, "Rh–Rh": 2.69, "Rh–Zn": 2.7}, "neighbours": {"Rh1": "8 Ir (4 at 2.68 and 4 at 2.70 Å) and 4 Rh at 2.71 Å [cuboctahedron]", "Rh2": "2 Rh at 2.69 Å, 8 Ir (2 at 2.70, 4 at 2.71 and 2 at 2.73 Å) and 2 Zn at 2.70 Å [cuboctahedron]", "Rh3": "8 Ir (2 at 2.69 and 6 at 2.70 Å) and 4 Rh (2 at 2.69 and 2 at 2.71 Å) [cuboctahedron]", "Ir1": "6 Rh (2 at 2.68, 2 at 2.69 and 2 at 2.73 Å), 4 Ir at 2.70 Å and 2 Zn at 2.73 Å [cuboctahedron]", "Ir2": "7 Rh (5 at 2.70 and 2 at 2.71 Å), 4 Ir at 2.70 Å and 1 Zn at 2.71 Å [cuboctahedron]", "Zn": "4 Rh at 2.70 Å and 8 Ir (4 at 2.71 and 4 at 2.73 Å) [cuboctahedron]"}, "shortest_distances_of_other_pairs_Å": {"Zn–Zn": 3.82}, "lowest_mixture_of_other_formulas": [{"formula": "Rh4Ir5", "space_group": "I4/mmm", "share_of_atoms": 0.5, "formation_energy_eV_per_atom": -0.028, "structure_is_from": "OQMD"}, {"formula": "RhIr2", "space_group": "Immm", "share_of_atoms": 0.333, "formation_energy_eV_per_atom": -0.027, "structure_is_from": "Alexandria"}, {"formula": "RhZn", "space_group": "Pm-3m", "share_of_atoms": 0.167, "formation_energy_eV_per_atom": -0.436, "structure_is_from": "the Materials Project"}], "energy_above_that_mixture_meV_per_atom": 67}, "structure": {"cell": {"a": 3.819, "b": 7.65, "c": 11.454}, "sites": [["Rh", "2a", 0, 0, 0], ["Rh", "4i", 0, 0, 0.3336], ["Rh", "4j", 0.5, 0, 0.168], ["Ir", "4h", 0, 0.2545, 0.5], ["Ir", "8l", 0, 0.2489, 0.1669], ["Zn", "2d", 0.5, 0, 0.5]], "relaxed_in": "r²SCAN", "before_relaxation": {"source": "a calculated one from the Alexandria database", "space_group": "Immm", "cell": {"a": 3.854, "b": 7.731, "c": 11.553}, "sites": [["Rh", "2a", 0, 0, 0], ["Rh", "4i", 0, 0, 0.334], ["Rh", "4j", 0.5, 0, 0.1681], ["Ir", "4h", 0, 0.2549, 0.5], ["Ir", "8l", 0, 0.2489, 0.167], ["Zn", "2d", 0.5, 0, 0.5]]}}, "notes_on_the_results": {"notes": ["No lower state came from starting with parallel or opposed spins."]}, "run_times": {"relaxation_and_ground_state": ["The learned potential PET-MAD, first guess at the structure, which DFT may not use (12 atoms): 12 s on 4 vCPUs (AMD EPYC).", "Our DFT code, r²SCAN single point, 18 runs (12 atoms): from 12 s (189 k-points, light settings) to 34 s (189 k-points, spin-polarised, light settings) on 4 vCPUs (Intel Xeon), summing to 6.8 min.", "Our DFT code, r²SCAN single point, 3 runs (spin-polarised, light settings): from 12 s (24 atoms, 144 k-points) to 34 s (12 atoms, 189 k-points) on 16 vCPUs, summing to 74 s.", "Our DFT code, r²SCAN relaxation (12 atoms, 288 k-points, 4 steps): 6 s on 16 vCPUs (AMD EPYC).", "Our DFT code, r²SCAN single point with band energies (12 atoms, 288 k-points, bands at 192 k-points): 8 s on 16 vCPUs (AMD EPYC).", "Our DFT code, r²SCAN single point with density of states (12 atoms, 135 k-points, 1,080-point k-mesh for the density of states): 14 s on 16 vCPUs (Intel Xeon).", "Our DFT code, r²SCAN+SOC single point with density of states (12 atoms, 135 k-points, 1,080-point k-mesh for the density of states): 22 s on 16 vCPUs (AMD EPYC).", "Together these used 61 vCPU-minutes."]}}